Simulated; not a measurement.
{"formula": "MoO(PO4)", "space_group": "P4/n", "property": "vacancy", "of": {"defect": "Mo vacancy", "charge": 0}, "method": {"name": "r²SCAN+U+rVV10 (U = 2.7 eV on Mo) supercell, relaxed in a fixed cell", "program": "dft", "known_error": ""}, "notes": ["Only the neutral defect was calculated, though in a crystal with a gap a charged one may cost less.", "The remaining notes are on the crystal's structure and ground state.", "r²SCAN+U+rVV10 can choose the wrong magnetic order, or give one to a crystal that really has none.", "A U can give moments to a compound with one d electron that really has none, as it does the metal SrVO₃, and VO₂, whose ions really pair."], "caution": "Some of these results are doubtful; see the notes after them.", "structure": {"origin_choice": 2, "cell": {"a": 6.181, "c": 4.162}, "sites": [["Mo", "2c", 0.25, 0.25, 0.3081], ["P", "2a", 0.25, 0.75, 0], ["O", "2c", 0.25, 0.25, 0.7127], ["O", "8g", 0.0578, 0.6863, 0.788]], "relaxed_in": "r²SCAN+U+rVV10 (U = 2.7 eV on Mo)", "starting_structure": "a calculated one from the Materials Project"}, "values": {"formation_energy_with_its_atom_put_in_its_element_eV": null, "element_as": null, "change_of_net_moment_muB": null}, "ground_state": {"method": "r²SCAN+U+rVV10", "program": "dft", "energy_above_hull_meV_per_atom": 0, "magnetic_order": "ferromagnetic", "kind_of_order_is_decided_in_this_method": false}, "notes_on_the_results": {"notes": ["Those differ slightly, which adds to the error of any difference between the runs, and can by itself fail a check.", "Its energy isn't settled. With the atom put back, the supercell doesn't return to the crystal's state, but stays 1.97 eV above it. In a supercell of 112 atoms that repeats every 12.1 Å, the calculation gave 10.82 eV for the vacancy, against Mo's fitted energy. Relaxed again without the vacancy, the supercell stays 1.97 eV above the undistorted crystal, so the vacancy is set against the undistorted one, with only 0.05 eV taken off for that. The cell's net moment changed by −6.00 μB. A lone vacancy's energy in this crystal may be very different, so nothing here counts as a value. A learned potential (PET-OMat) gave DFT its first guess. Five further starting structures for DFT had a new bond or two between the vacancy's anions, or one anion moved into the empty site. Those gave no clearly lower form.", "The remaining notes are on the crystal's structure and ground state.", "The magnetic order is undecided, since the lowest states are too close to rank with confidence.", "The gap depends on the order: in r²SCAN+U+rVV10 and on the same k-points, another state, with opposed spins and no net moment, has a gap that is 0.25 eV wider.", "The gap in r²SCAN+U+rVV10 may be too narrow, but a U on Mo or W can also open a gap in a crystal that is really a metal."]}, "run_times": {"this_property": ["The learned potential PET-OMat, relaxations of a supercell with a vacancy (111 atoms, 1 defect position): 3.5 min on 16 vCPUs (AMD EPYC).", "r²SCAN+U+rVV10 relaxation in a fixed cell, 21 runs (2×2×2 k-mesh, spin-polarised): from 2.1 min (112 atoms, 10 steps) to 21 min (111 atoms, 15 steps) on 16 vCPUs (AMD EPYC), summing to 2.7 h.", "r²SCAN+U+rVV10 single point, 2 runs (14 atoms, spin-polarised): 11 s (64 k-points) and 14 s (128 k-points) on 4 vCPUs (AMD EPYC).", "r²SCAN+U+rVV10 single point, 4 runs (111 atoms, 16 k-points, spin-polarised): 55 s to 2.5 min each on 16 vCPUs (AMD EPYC), summing to 6.8 min.", "r²SCAN+U+rVV10 relaxation in a fixed cell, with its SCF unconverged (111 atoms, 2×2×2 k-mesh, spin-polarised): 15 min on 16 vCPUs (AMD EPYC).", "r²SCAN+U+rVV10 single point (112 atoms, 16 k-points, spin-polarised): 7.2 min on 16 vCPUs (AMD EPYC).", "Together these used 52 vCPU-hours.", "Its runs, timed or not, include those on the perfect crystal, but not any shared ones behind its element's energy."]}}